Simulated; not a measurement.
{"formula": "Cd4Al6O12S", "space_group": "I-43m", "property": "Bader charges", "method": {"name": "r²SCAN, with Bader's analysis of the density", "program": "our DFT code", "known_error": "In our tests on over 100 crystals, our DFT code's and VASP's mean charges of an element differed by 0.01 e in the median, and by about 0.3 e at most, in perchlorates, where our DFT code's match a calculation with all the electrons."}, "notes": ["A Bader charge is not an oxidation state: in a salt it's usually smaller, and in an alloy it also counts how the atoms share the space.", "Our own script averages the atoms' charges, and gives any maximum of the density on a bond between two like atoms of a non-metal or metalloid to those atoms.", "The remaining notes are on the crystal's structure and ground state.", "The gap in r²SCAN is typically 20 to 30% too narrow, by our tests."], "structure": {"cell": {"a": 8.843}, "sites": [["Cd", "8c", 0.1659, 0.1659, 0.1659], ["Al", "12d", 0.25, 0.5, 0], ["O", "24g", 0.1404, 0.1404, 0.4126], ["S", "2a", 0, 0, 0]], "relaxed_in": "r²SCAN", "starting_structure": "a calculated one from the Materials Project"}, "values": {"mean_charges_e": {"Cd": 1.24, "Al": 2.57, "O": -1.62, "S": -0.91}, "mean_basin_volumes_Å3": {"Cd": 18.9, "Al": 3.5, "O": 18.0, "S": 33.5}}, "ground_state": {"method": "r²SCAN", "program": "our DFT code", "energy_above_hull_meV_per_atom": 0, "magnetic_order": "none"}, "run_times": {"this_property": ["Our DFT code, r²SCAN single point with Bader charges (23 atoms, 5×5×5 k-mesh): 21 s on 4 vCPUs (AMD EPYC)."]}}